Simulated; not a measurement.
{"formula": "V5W4Mo", "space_group": "P4/mmm", "property": "plasma frequency and Fermi velocity", "method": {"name": "r²SCAN", "program": "The DFT code and BoltzTraP2 26.3.1", "known_error": "In our tests on 28 metals, its plasma frequencies missed the measured ones by 13% in the median and were mostly too high, most of all in the magnets Fe and FeSn, at 1.7 and 2.6 times the measured."}, "notes": ["BoltzTraP2 interpolated the bands from 2384 irreducible k-points. The sums over the Fermi surface are at 300 K, without spin–orbit coupling. The plasma frequency is Drude's, unscreened. All electrons are taken to have one mean free path λ, which isn't calculated. Correlations that make electrons heavier are left out."], "structure": {"cell": {"a": 3.063, "c": 15.33}, "sites": [["V", "1a", 0, 0, 0], ["V", "2g", 0, 0, 0.2002], ["V", "2g", 0, 0, 0.4008], ["W", "2h", 0.5, 0.5, 0.1001], ["W", "2h", 0.5, 0.5, 0.3001], ["Mo", "1d", 0.5, 0.5, 0.5]], "relaxed_in": "r²SCAN", "starting_structure": "a calculated one from the Alexandria database"}, "values": {"plasma_frequency_eV": 7.11, "rms_fermi_velocity_1e5_m_per_s": 5.77, "resistivity_times_mean_free_path_1e-16_ohm_m2": 6.56, "lowest_plasma_frequency_eV": 6.36, "highest_plasma_frequency_eV": 7.46, "resistivity_times_mean_free_path_along_best_axis_1e-16_ohm_m2": 5.92, "resistivity_times_mean_free_path_along_worst_axis_1e-16_ohm_m2": 8.38}, "ground_state": {"method": "r²SCAN", "program": "dft", "energy_above_hull_meV_per_atom": 6, "magnetic_order": "none"}, "notes_on_the_results": {"notes": ["The plasma frequency is 7.46 eV in the ab plane and 6.36 along c, with a root mean square of 7.11. On their own k-mesh, these sums have 0.84 states per eV and atom at the Fermi level.", "The resistivity times λ is 5.92 × 10⁻¹⁶ Ω m² in the ab plane and 8.38 along c, with a harmonic mean of 6.56."]}, "run_times": {"this_property": ["r²SCAN single point with band energies (10 atoms, 324 k-points, bands at 63 k-points): 15 s on 4 vCPUs (AMD EPYC).", "r²SCAN single point with band energies, 9 runs (10 atoms, 324 k-points): from 8 s (bands at 144 k-points) to 22 s (bands at 891 k-points) on 16 vCPUs (AMD EPYC), summing to 2.3 min.", "BoltzTraP2, band interpolation and Boltzmann transport, 5 runs (10 atoms, 15 bands): from 9 s (144 irreducible k-points) to 54 s (2,384 irreducible k-points) on 4 vCPUs (AMD EPYC), summing to 1.8 min.", "Together these used 45 vCPU-minutes."]}}